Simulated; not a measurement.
{"formula": "TlCdI3", "space_group": "Pnma", "property": "effective masses", "method": {"name": "r²SCAN+rVV10 without spin–orbit coupling or phonons, as the bare bands' conductivity masses, averaged over each edge's carriers at 300 K", "program": "The DFT code and BoltzTraP2 26.3.1", "known_error": "Without spin–orbit coupling, masses in compounds of Tl, Pb, Bi, Po or At can be far off, and in our tests on two lead chalcogenides were about four times the measured ones or more."}, "notes": ["A carrier's mass is the harmonic mean over directions.", "The distance to the next band is the least at one k-point, among the states within 0.1 eV of the edge.", "Spin–orbit coupling on its heavy atoms can change the masses markedly.", "Coordinates of k are in the reciprocal axes of the conventional cell.", "The remaining notes are on the crystal's structure and ground state.", "Without spin–orbit coupling, the gap in r²SCAN+rVV10 of a halide of Tl or Pb is typically about 10% too narrow.", "With spin–orbit coupling a gap in r²SCAN+rVV10 is usually too narrow, so it needn't be nearer the real one than the gap without."], "caution": "The crystal's structure or ground state is in some doubt; see the notes after the results.", "values": {"electron_mass_mₑ": 0.57, "electron_masses_by_direction_mₑ": {"along c": 0.32, "along a": 0.65, "along b": 1.5}, "electron_density_of_states_mass_mₑ": 1.5, "effective_density_of_conduction_states_at_300_K_per_cm3": 4.5e+19, "conduction_bottom_at": "near k = (0, 0.44, 0.5)", "distance_to_the_next_conduction_band_eV": 0.0, "hole_mass_mₑ": 1.0, "hole_masses_by_direction_mₑ": {"along b": 0.58, "along a": 1.0, "along c": 3.1}, "hole_density_of_states_mass_mₑ": 1.6, "effective_density_of_valence_states_at_300_K_per_cm3": 5.2e+19, "valence_top_at": "near k = (0, 0, 0.21)", "distance_to_the_next_valence_band_eV": 0.0}, "structure": {"cell": {"a": 10.08, "b": 4.394, "c": 16.24}, "sites": [["Tl", "4c", 0.0596, 0.25, 0.176], ["Cd", "4c", 0.333, 0.25, 0.9444], ["I", "4c", 0.2087, 0.25, 0.7846], ["I", "4c", 0.3377, 0.25, 0.5106], ["I", "4c", 0.477, 0.25, 0.1078]], "relaxed_in": "r²SCAN+rVV10", "starting_structure": "a calculated one from the Materials Project"}, "ground_state": {"method": "r²SCAN+rVV10", "program": "dft", "energy_above_hull_meV_per_atom": 2, "magnetic_order": "none"}, "notes_on_the_results": {"notes": ["Two bands meet at the conduction bottom, to within 5 meV.", "The remaining notes are on the crystal's structure and ground state.", "Learned potentials relaxed some other structures of this formula and put them higher, and DFT didn't calculate them, so one may still be lower.", "The ground state's band edges weren't searched for again with spin–orbit coupling, so its gap with that may be too wide."]}, "run_times": {"this_property": ["r²SCAN+rVV10 single point with band energies, 6 runs (20 atoms, 16 k-points): from 13 s (bands at 22 k-points) to 85 s (bands at 320 k-points) on 16 vCPUs (AMD EPYC), summing to 5.6 min.", "r²SCAN+rVV10 single point with band energies (20 atoms, 16 k-points, bands at 1 k-point): 21 s on 4 vCPUs (AMD EPYC).", "BoltzTraP2, band interpolation and Boltzmann transport (20 atoms, 14 bands, 613 irreducible k-points): 9 s on 4 vCPUs (Intel Xeon).", "Together these used 91 vCPU-minutes."]}}